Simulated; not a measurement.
{"formula": "HfCuAl", "space_group": "Imma", "property": "relaxed structure and formation energy", "method": {"name": "r²SCAN", "program": "dft", "known_error": "On alloys and other crystals with few anions or none in our tests, it missed measured formation enthalpies by 0.05 eV per atom and volumes by 1.5% on average. Its competing phases and elements may have used one too. Put on one zero, their energies agreed within 0.13 meV per atom in nine of ten, but about one magnetic run in fifty ended in another state."}, "notes": ["A learned potential took the relaxation's first steps, and DFT finished it. No distortion of lower symmetry was looked for, except any that an order of spins or orbitals brings, so the crystal may be unstable against one.", "The values with spin–orbit coupling rest on a further run, with no atom moved and the spins started along c. All the others leave it out.", "The hull is built from a list of measured and predicted phases of these elements, in the same method. Most of those were relaxed by a learned potential and then loosely by DFT, which in a few left the potential's cell as it was.", "In our tests the cohesive energies of 22 transition metals missed by 0.4 eV per atom on average, and a compound carries its elements' errors in proportion.", "The states at the Fermi level are averaged over about 0.1 eV.", "The formation energy is relative to hcp Hf, fcc Cu and fcc Al.", "r²SCAN can give a metal moments that are too large, or that the real one lacks, and can choose the wrong order."], "structure": {"cell": {"a": 5.102, "b": 5.198, "c": 7.147}, "sites": [["Hf", "4e", 0, 0.25, 0.625], ["Cu", "4c", 0.25, 0.25, 0.25], ["Al", "4a", 0, 0, 0]], "relaxed_in": "r²SCAN", "before_relaxation": {"source": "a guess, made by putting other elements into another crystal's structure, and relaxing or resizing it with learned potentials", "space_group": "Imma", "cell": {"a": 5.073, "b": 5.213, "c": 7.097}, "sites": [["Hf", "4e", 0, 0.25, 0.6181], ["Cu", "4c", 0.25, 0.25, 0.25], ["Al", "4a", 0, 0, 0]]}}, "values": {"formation_energy_eV_per_atom": -0.403, "energy_above_hull_meV_per_atom": 38, "cohesive_energy_eV_per_atom": 5.02, "band_gap_eV": 0.0, "states_at_fermi_level_per_eV_per_atom": 0.55, "unenhanced_sommerfeld_coefficient_mJ_per_K2_per_mol_of_atoms": 1.29, "density_g_per_cm3": 9.43, "volume_Å3_per_atom": 15.79, "magnetic_order": "ferromagnetic", "kind_of_order_is_decided_in_this_method": true, "net_moment_μB_per_formula_unit": 0.93, "formation_energy_with_spin_orbit_eV_per_atom": -0.404, "band_gap_with_spin_orbit_eV": 0.0, "states_at_fermi_level_with_spin_orbit_per_eV_per_atom": 0.55, "dimensions_of_bonding": 3, "is_polar": false, "nearest_neighbours_Å": {"Cu–Al": 2.55, "Cu–Cu": 2.55, "Hf–Cu": 2.97}, "neighbours": {"Hf": "6 Cu (2 at 2.97 and 4 at 3.03 Å), 6 Al (2 at 2.98 and 4 at 3.00 Å) and 4 Hf (2 at 3.11 and 2 at 3.15 Å)", "Cu": "2 Cu at 2.55 Å, 4 Al at 2.55 Å and 6 Hf (2 at 2.97 and 4 at 3.03 Å) [icosahedron]", "Al": "4 Cu at 2.55 Å, 2 Al at 2.60 Å and 6 Hf (2 at 2.98 and 4 at 3.00 Å) [icosahedron]"}, "lowest_mixture_of_other_formulas": [{"formula": "Hf6Cu16Al7", "space_group": "Fm-3m", "share_of_atoms": 0.562, "formation_energy_eV_per_atom": -0.364, "structure_is_by_analogy": true}, {"formula": "Hf4Al3", "space_group": "P6/mmm", "share_of_atoms": 0.298, "formation_energy_eV_per_atom": -0.446, "structure_is_from": "the Materials Project"}, {"formula": "Hf2CuAl3", "space_group": "R-3m", "share_of_atoms": 0.14, "formation_energy_eV_per_atom": -0.502, "structure_is_from": "the Materials Project"}], "energy_above_that_mixture_meV_per_atom": 4}, "notes_on_the_results": {"notes": ["The crystal lies 38 meV per atom above another structure of this formula, one from Alexandria in space group P-62m. That structure has a formation energy of −0.441 eV per atom and 16.1 Å³ per atom, and is listed with 9 atoms in its primitive cell. On its own mesh of k-points, that structure's gap is zero in r²SCAN.", "The relaxed crystal is itself among the listed phases, one built by analogy with a form of ZrCuAl."]}, "run_times": {"relaxation_and_ground_state": ["The learned potential PET-MAD, first guess at the structure, which DFT may not use (6 atoms): 21 s on 4 vCPUs (Intel Xeon).", "r²SCAN single point, 4 runs (6 atoms): from 10 s (8×8×8 k-mesh, light settings) to 42 s (10×10×10 k-mesh, spin-polarised) on 4 vCPUs (AMD EPYC), summing to 77 s.", "r²SCAN single point, 6 runs (spin-polarised): from 13 s (6 atoms, 1,024 k-points) to 77 s (24 atoms, 256 k-points) on 16 vCPUs (AMD EPYC), summing to 3.2 min.", "r²SCAN relaxation, 2 runs (spin-polarised, 5 steps): 12 s (6 atoms, 432 k-points) and 52 s (24 atoms, 108 k-points) on 16 vCPUs (AMD EPYC).", "r²SCAN single point (6 atoms, 8×8×8 k-mesh, spin-polarised, light settings): 68 s on 4 vCPUs (AMD EPYC).", "r²SCAN single point, 5 runs (12 atoms, 256 k-points, spin-polarised, light settings): 22 to 81 s each on 16 vCPUs (AMD EPYC), summing to 3.6 min.", "r²SCAN relaxation (12 atoms, 240 k-points, spin-polarised, 6 steps): 1.9 min on 16 vCPUs (AMD EPYC).", "r²SCAN single point with band energies (6 atoms, 1,024 k-points, bands at 371 k-points, spin-polarised): 22 s on 16 vCPUs (AMD EPYC).", "r²SCAN single point with density of states (6 atoms, 192 k-points, 1,536-point k-mesh for the density of states, spin-polarised): 11 s on 16 vCPUs (AMD EPYC).", "r²SCAN+SOC single point with density of states (6 atoms, 192 k-points, 1,536-point k-mesh for the density of states): 85 s on 16 vCPUs (AMD EPYC).", "Together these used 3.3 vCPU-hours."]}}